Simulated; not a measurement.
{"formula": "La3MoN5", "space_group": "I4/mcm", "property": "elastic stiffness", "method": {"name": "r²SCAN, from the stresses under strains of about 1% with the atoms relaxed, at 0 K", "program": "dft", "known_error": "In our tests of r²SCAN on semiconductors and insulators without moments, the bulk modulus was typically 6% from the measured one (167 crystals), and the shear modulus 4%, mostly too high (57)."}, "notes": ["The constants are the independent ones, in Voigt's notation, with x along a and y in the plane of a and b.", "The first three moduli are a polycrystal's, as Hill's means of Reuss's and Voigt's bounds, and they give the sound speeds and the Debye temperature. The hydrostatic bulk modulus is a single crystal's, in the limit of zero pressure. The minimum conductivity is Cahill's estimate of what vibrations alone would carry in the same solid fully disordered, at high temperature, and isn't the crystal's.", "An elastically stable crystal can still have unstable vibrations."], "values": {"bulk_modulus_GPa": 128, "shear_modulus_GPa": 66.4, "young_modulus_GPa": 170, "poisson_ratio": 0.28, "elastically_stable": true, "elastic_constants_GPa": {"C11": 207, "C12": 65.7, "C13": 94.9, "C33": 242, "C44": 75.7, "C66": 51.4}, "density_g_per_cm3": 6.85, "hydrostatic_bulk_modulus_GPa": 127, "bulk_modulus_bounds_GPa": [127, 130], "shear_modulus_bounds_GPa": [65.6, 67.3], "universal_anisotropy_index": 0.15, "bulk_over_shear_modulus": 1.93, "young_moduli_along_x_y_z_GPa": [165, 165, 176], "linear_compressibilities_along_x_y_z_per_TPa": [3.07, 3.07, 1.72], "longitudinal_sound_speed_km_per_s": 5.63, "transverse_sound_speed_km_per_s": 3.11, "mean_sound_speed_km_per_s": 3.47, "debye_temperature_K": 413, "minimum_lattice_thermal_conductivity_W_per_m_K": 1.1}, "structure": {"cell": {"a": 6.937, "c": 11.738}, "sites": [["La", "4a", 0, 0, 0.25], ["La", "8h", 0.1783, 0.6783, 0], ["Mo", "4b", 0, 0.5, 0.25], ["N", "4c", 0, 0, 0], ["N", "16l", 0.149, 0.649, 0.3462]], "relaxed_in": "r²SCAN", "starting_structure": "a calculated one from the Open Quantum Materials Database"}, "ground_state": {"method": "r²SCAN", "program": "dft", "energy_above_hull_meV_per_atom": 12, "magnetic_order": "none"}, "notes_on_the_results": {"notes": ["The remaining notes are on the crystal's structure and ground state.", "At its size, the gap in r²SCAN is typically 20 to 40% too narrow, by our tests, and can be under half the real one."]}, "run_times": {"this_property": ["r²SCAN relaxation in a fixed cell for the elastic constants, 5 runs (18 atoms, 200 k-points): from 15 s (1 step) to 52 s (5 steps) on 16 vCPUs (AMD EPYC), summing to 2.7 min."]}}